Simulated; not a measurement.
{"formula": "Pa9O2N14", "space_group": "P-3", "property": "Bader charges", "method": {"name": "r²SCAN, with Bader's analysis of the density", "program": "our DFT code", "known_error": "In our tests on over 100 crystals, our DFT code's and VASP's mean charges of an element differed by 0.01 e in the median, and by about 0.3 e at most, in perchlorates, where our DFT code's match a calculation with all the electrons."}, "notes": ["Sites are numbered by element in the order of the structure's list, and are given only where an element's atoms differ by 0.05 e or more.", "A Bader charge is not an oxidation state: in a salt it's usually smaller, and in an alloy it also counts how the atoms share the space.", "Our own script averages the atoms' charges, and gives any maximum of the density on a bond between two like atoms of a non-metal or metalloid to those atoms.", "Electrons between the atoms, as in an electride, count as an atom's unless the density has a maximum there.", "The values leave out spin–orbit coupling.", "The remaining notes are on the crystal's structure and ground state.", "Few compounds of Pa have been made, so a missing competing phase is likelier than usual."], "structure": {"cell": {"a": 6.649, "c": 9.365}, "sites": [["Pa", "1a", 0, 0, 0], ["Pa", "2d", "1/3", "2/3", 0.0122], ["Pa", "6g", 0.0208, 0.3293, 0.3403], ["O", "2d", "1/3", "2/3", 0.2578], ["N", "2c", 0, 0, 0.254], ["N", "6g", 0.0262, 0.6692, 0.9043], ["N", "6g", 0.0357, 0.3613, 0.5918]], "relaxed_in": "r²SCAN", "starting_structure": "a calculated one from the Alexandria database"}, "values": {"mean_charges_e": {"Pa": 2.65, "O": -1.27, "N": -1.52}, "charges_of_unlike_sites_e": {"N1": -1.45, "N2": -1.53, "N3": -1.54}, "mean_basin_volumes_Å3": {"Pa": 16.3, "O": 10.8, "N": 13.6}}, "ground_state": {"method": "r²SCAN", "program": "our DFT code", "energy_above_hull_meV_per_atom": 19, "magnetic_order": "none"}, "notes_on_the_results": {"notes": ["The remaining notes are on the crystal's structure and ground state.", "The ground state's Fermi level lies about 0.2 eV below a gap of about 1.7 eV, with 1 hole between them for every 25 atoms. A functional without exact exchange, or a high symmetry, can spread out a carrier that the real crystal traps. DFT can miss strong correlation in the 5f bands of protactinium, so the real states at the Fermi level may be quite different."]}, "run_times": {"this_property": ["Our DFT code, r²SCAN single point with Bader charges (25 atoms, 288 k-points): 42 s on 16 vCPUs (AMD EPYC)."]}}